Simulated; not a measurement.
{"formula": "Pb5S2I6", "space_group": "C2/m", "property": "refractive index and optical absorption", "method": {"name": "r²SCAN with spin–orbit coupling, by independent particles, with the shift that would give HSE06's gap without the coupling, and without excitons, local fields or phonons", "program": "dft", "known_error": "In our tests it missed 15 measured gaps of compounds of Tl, Pb or Bi by 0.4 eV on average, mostly too low, and eight refractive indices were 4% too high."}, "notes": ["Each transition is smeared by 0.1 eV, which limits how well an onset is placed.", "In our tests on five halides of Tl or Pb, HSE06's gap with the coupling was 0.4 to 1.0 eV narrower than the measured one.", "The remaining notes are on the crystal's structure and ground state.", "Without spin–orbit coupling, the gap in r²SCAN+rVV10 of a halide of Tl or Pb is typically about 10% too narrow.", "With spin–orbit coupling a gap in r²SCAN+rVV10 is usually too narrow, so it needn't be nearer the real one than the gap without."], "caution": "Some of these results are doubtful; see the notes after them.", "values": {"refractive_index_at_long_wavelengths": 2.76, "electronic_permittivity": 7.64, "refractive_index_at_589_nm": 3.22, "refractive_index_at_589_nm_by_polarisation": {"at 12° from c": 3.12, "at 20° from a": 3.18, "along b": 3.36}, "birefringence_at_long_wavelengths": 0.152, "birefringence_at_589_nm": 0.243, "abbe_number": null, "onset_of_direct_absorption_at_1_per_μm_eV": 2.26, "onset_above_band_gap_eV": 0.33, "onset_of_direct_absorption_at_10_per_μm_eV": 2.6, "direct_absorption_at_589_nm_per_μm": 0.57, "efficiency_of_an_ideal_solar_cell_0.5_μm_thick_by_direct_absorption_percent": 16.9}, "structure": {"cell": {"a": 14.4, "b": 4.451, "c": 14.642, "beta": 98.04}, "sites": [["Pb", "2a", 0, 0, 0], ["Pb", "4i", 0.127, 0, 0.4637], ["Pb", "4i", 0.216, 0, 0.7606], ["S", "4i", 0.281, 0, 0.5951], ["I", "4i", 0.1193, 0, 0.2036], ["I", "4i", 0.3633, 0, 0.0645], ["I", "4i", 0.4268, 0, 0.3557]], "relaxed_in": "r²SCAN+rVV10", "starting_structure": "a measured one from the Crystallography Open Database"}, "ground_state": {"method": "r²SCAN+rVV10", "program": "dft", "energy_above_hull_meV_per_atom": 0, "magnetic_order": "none"}, "notes_on_the_results": {"notes": ["Every transition is moved up by 0.33 eV, which without the coupling would make the least direct gap 2.45 eV, as in HSE06. The coupling narrows r²SCAN's least direct gap by 0.47 eV, to 1.65 eV, which the shift makes 1.98 eV. It narrows r²SCAN's band gap by 0.52 eV, and the same change turns the 2.45 eV in HSE06 into 1.93 eV.", "The absorption at 589 nm is rough: near that height above the edge, a sum on this k-mesh without the coupling is up to 50% off the converged absorption. The absorption that is given below without the coupling is the converged one.", "Some polarisation reaches 1 per μm at 2.21 eV, and at 2.29 eV all of them do, a spread of 0.08 eV. The first polarisation lies at 26° from a and the last nearly perpendicular to the ab plane, 72° apart.", "Up to 9 eV, the mean ε₂, smoothed, has a peak of 11 at 3.6 eV.", "Light of 589 nm lies above the direct gap, so the index there is the real part of a complex one, which we haven't tested and which can change fast with the wavelength. The mean index rises by 0.6379 from 656 to 486 nm, for an Abbe number of 3.5, which doesn't count, since the crystal absorbs at or near those wavelengths.", "Sunlight (AM1.5G) offers 16.2 mA/cm² above the band gap of 1.93 eV, of which a film 500 nm thick on a mirror, with no reflection at its front, absorbs 11.3 by direct transitions. With only the radiative loss of a perfect absorber with that gap, a film's efficiency would be 16.9%.", "Without the coupling, by the same functional and shift, absorption would reach 1 per μm at 2.82 eV, which is 0.37 eV above its band gap of 2.45 eV; the spread between polarisations would be 0.34 eV; the index at 589 nm would be 2.91; a film's efficiency would be 7.0%."]}, "run_times": {"this_property": ["r²SCAN single point, 2 runs (13 atoms): 9 s (24 k-points) and 20 s (80 k-points) on 4 vCPUs (AMD EPYC).", "r²SCAN single point with band energies (13 atoms, 24 k-points, bands at 63 k-points): 8 s on 16 vCPUs (AMD EPYC).", "r²SCAN single point with band energies (13 atoms, 24 k-points, bands at 10 k-points): 10 s on 4 vCPUs (AMD EPYC).", "HSE06 single point with band energies (13 atoms, 24 k-points, bands at 5 k-points): 54 s on 16 vCPUs (AMD EPYC).", "r²SCAN+SOC single point with band energies (13 atoms, 24 k-points, with a search for the band edges over many further k-points): 23 s on 16 vCPUs (AMD EPYC).", "r²SCAN+SOC single point with independent-particle optics (13 atoms, 80 k-points, 640-point k-mesh for the optics, 158 empty bands): 39 min on 32 vCPUs (AMD EPYC).", "r²SCAN single point with independent-particle optics (13 atoms, 80 k-points, 640-point k-mesh for the optics, 79 empty bands): 2.9 min on 16 vCPUs (AMD EPYC).", "r²SCAN single point with independent-particle optics (13 atoms, 48 k-points, 79 empty bands): 22 min on 4 vCPUs (AMD EPYC).", "Together these used 24 vCPU-hours."]}}